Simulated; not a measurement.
{"formula": "BiVO4", "space_group": "Pbcn", "property": "point defect", "of": {"defect": "O vacancy", "site": ["O", "8d", 0.1467, 0.3076, 0.0436]}, "method": {"name": "DD-RSH-CAM supercell at one k-point, with the atoms held where r²SCAN left them after a search in PBEsol, and corrected for its size", "program": "Our DFT code for the hybrid's energies, with VASP 6.6.1 for the search and the defect's orbitals, our DFT code for the band gap and the permittivities, and pydefect 0.10.1 for the correction", "known_error": "Seven anion vacancies' levels were 0.2 eV from measured ones on average. Those checks against measurement, and any on this hybrid's levels in the notes, took its energies from VASP, and weren't repeated with our DFT code's, which are used here."}, "notes": ["The remaining notes are on the crystal's structure and ground state.", "A real form can lie above another if it is made at high pressure or temperature. DFT can also misrank two forms, as r²SCAN puts rutile above anatase, and hcp Co above bcc.", "With spin–orbit coupling a gap in r²SCAN is usually too narrow, so it needn't be nearer the real one than the gap without."], "caution": "Some of these results are doubtful; see the notes after them.", "values": {"host_band_gap_eV": 4.51, "stable_charges": [2, 1, 0], "further_charges_may_be_stable": true, "transition_levels": [{"charges": "+2/+1", "above_valence_band_eV": 2.5, "below_conduction_band_eV": 2.01}, {"charges": "+1/0", "above_valence_band_eV": null, "below_conduction_band_eV": null}]}, "structure": {"cell": {"a": 5.023, "b": 11.979, "c": 5.307}, "sites": [["Bi", "4c", 0, 0.1148, 0.25], ["V", "4c", 0, 0.3935, 0.25], ["O", "8d", 0.1467, 0.3076, 0.0436], ["O", "8d", 0.2442, 0.0343, 0.9154]], "relaxed_in": "r²SCAN", "starting_structure": "a measured one from the Crystallography Open Database"}, "ground_state": {"method": "r²SCAN", "program": "our DFT code", "energy_above_hull_meV_per_atom": 8, "magnetic_order": "none"}, "notes_on_the_results": {"notes": ["Charges from +2 to 0 were calculated, in a supercell of 96 atoms whose images lie 10.6 Å apart. There, at one mean-value k-point, away from Γ, VASP relaxed six defect structures with PBEsol, and then, with r²SCAN, the best at each charge that the defect held. A relaxation stops, often at its first step in the second functional, once it is predicted to gain under 4 meV more in the first or 8 meV in the second, and that gain is counted. One that runs out of steps may have up to 50 meV left. The size correction (after Kumagai and Oba) uses a static permittivity taken as 34 to 189 by axis. In our DFT code's perturbation theory with r²SCAN a polar vibration is too near zero in frequency to fix the permittivity, and that vibration is taken as real and very soft. Of two sites it is on the one that is lowest at a charge of +2, by 0.62 eV in PBEsol. Its other charges were started only there, and on another site its levels may differ.", "VASP then ran DD-RSH-CAM on four of the defect's structures and on the perfect cell, with the atoms held. Those are the states that were stable in r²SCAN or might become so, and the hybrid hasn't tested any other charge. The valence-band top is the perfect cell's highest level, moved by r²SCAN's step from its k-point to the true top, and the gap of 4.5 eV is DD-RSH-CAM's by our DFT code. These values leave out spin–orbit coupling, which narrows the ground state's gap by 0.16 eV. DD-RSH-CAM's share of exact exchange falls from 100% at short range to 18% at long range, which is the inverse of the crystal's electronic permittivity, and is half way between at 0.4 Å. Where a band edge is made of d levels whose shell isn't full, DD-RSH-CAM's gap can be far too wide: by 1 to 3 eV in the monoxides from MnO to NiO (Liu et al., 2020, J. Phys.: Condens. Matter 32, 015502). In our tests it is 0.7 eV too wide in TiO₂, whose shell is empty, and in LiCoO₂, whose cobalt has no moment, it is 6.5 eV where HSE06 gives 4.2. Our DFT code then ran each of VASP's DD-RSH-CAM supercells again, with its own PAW files, starting from VASP's spins, and sought no other spin. The hybrid's energies and forces, the potentials for its size corrections and the perfect cell's levels are all our DFT code's. VASP's runs give only the shapes and heights of the defect's orbitals, which decide whether a state counts, and the atoms' shares of the spin.", "As the Fermi level rises through the gap, the defect's charge goes from +2 to +1, then 0. (+2/+1) lies 2.50 eV above the valence-band top and 2.01 eV below the conduction-band bottom. (+1/0) isn't settled: at a charge of 0, a further electron may well be held like the one before it, but this method can't show by how much. It isn't known whether the defect can turn negative.", "Counting from the valence-band top, the study from r²SCAN's energies, in HSE06's gap of 3.7 eV, has (+2/+1) at 2.98 eV; (+1/0) unsettled at 3.66 eV. That puts (+2/+1) 0.75 eV below HSE06's conduction-band bottom. That study's energy at a charge of +1 isn't plain r²SCAN's, whose self-interaction tends to spread a carrier. The trapped electron's energy is taken from its orbital, as calculated in the same structure without that carrier.", "At a charge of +2, its nearest V (at first 1.67 Å away) moves about 0.75 Å outwards. At a charge of +1, with one unpaired electron and 90% of the atoms' spin on one V, its nearest V (at first 1.67 Å away) moves about 0.65 Å outwards.", "At a charge of 0, DD-RSH-CAM leaves a force of 1.5 eV/Å, net of any in the perfect cell, on an atom of a localised state that misses being stable by 0.46 eV, so that state might gain up to some tenths of an eV by relaxing. With self-interaction taken out, the study in r²SCAN traps an electron 0.75 eV from the conduction-band bottom, at a charge of +1. Methods can differ by half an eV or more on such a carrier, even on one structure.", "These further numbers aren't settled. By DD-RSH-CAM's own states, at +2, +1 and 0, (+1/0) lies 0.46 eV inside the conduction band.", "The remaining notes are on the crystal's structure and ground state.", "The crystal lies 8 meV per atom above another structure of this formula, one from the Materials Project in space group I4_1/a.", "Without spin–orbit coupling, a wide gap in r²SCAN of an oxide of Bi is typically within about 10% of the measured edge of absorption."]}, "run_times": {"this_property": ["Our DFT code, r²SCAN DFPT permittivity and Born charges with their ground state (24 atoms, 48 k-points, further k-points of its own for the field's response): 24 s on 16 vCPUs (AMD EPYC).", "Our DFT code, RPA@r²SCAN dielectric matrix at one q-point with its ground state (24 atoms, 4 k-points, 1,332 empty bands, 150 eV screening cutoff): 63 s on 16 vCPUs (AMD EPYC).", "Our DFT code, DD-RSH-CAM single point (24 atoms, 36 k-points): 2.3 min on 16 vCPUs (AMD EPYC).", "Our DFT code, DD-RSH-CAM's screened stand-in single point with band energies (24 atoms, 36 k-points, bands at 6 k-points): 5.9 min on 16 vCPUs (Intel Xeon).", "Our DFT code, r²SCAN single point (24 atoms, 32 k-points): 13 s on 4 vCPUs (Intel Xeon 6975P-C).", "Our DFT code, HSE06 single point with band energies (24 atoms, 36 k-points, bands at 6 k-points): 3.5 min on 16 vCPUs (AMD EPYC).", "Our DFT code, r²SCAN single point with band energies (24 atoms, 64 k-points, bands at 4 k-points): 14 s on 4 vCPUs (AMD EPYC 9R45).", "Our DFT code, r²SCAN DFPT Γ-point phonons, permittivity and Born charges with their ground state (24 atoms, 48 k-points, further k-points of its own for the field's response): 6.5 min on 16 vCPUs (Intel Xeon).", "Our DFT code, r²SCAN DFPT Γ-point phonons with their ground state (24 atoms, 192 k-points): 4.4 min on 16 vCPUs (Intel Xeon).", "pydefect, finite-size charge corrections, 20 runs: 2 to 6 s each on 4 vCPUs, summing to 63 s.", "Our DFT code, DD-RSH-CAM single point of a supercell, 5 runs (1 k-point): from 4.3 min (95 atoms) to 21 min (95 atoms, spin-polarised) on 4 vCPUs (Intel Xeon), summing to 61 min.", "Its runs, timed or not, include those on the perfect crystal, and the semilocal search for the defect's structures."]}}